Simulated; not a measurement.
{"formula": "Sc3CAs", "space_group": "Cmcm", "property": "magnetic ground state among collinear orders", "method": {"name": "r²SCAN", "program": "dft", "known_error": "On metals with no moment on V to Ni or in an f shell in our tests, it told rightly whether a magnet has a net moment or is an antiferromagnet in 4 of 7, gave moments to 7 of 18 that have no magnetic order, and made weak magnets' moments several times too large. Its competing phases and elements may have used any of our builds. Put on one zero, their energies agreed within 0.13 meV per atom in nine of ten, but about one magnetic run in fifty ended in another state."}, "notes": ["The moments are spins alone, and a site's is that within a sphere whose radius is about 0.4 of its atom's shortest bond.", "A label such as Sc1 counts that element's sites, in the structure's order."], "caution": "Some of these results are doubtful; see the notes after them.", "values": {"magnetic_order": "antiferromagnetic", "kind_of_order_is_decided_in_this_method": true, "net_moment_μB_per_formula_unit": 0.0, "site_moments_μB": {"Sc1": [0.07, -0.07], "Sc2": [0.13, -0.13]}, "list_of_orders": [{"order": "the ground state's order", "energy_meV_per_magnetic_atom": -8.9}, {"order": "parallel spins", "energy_meV_per_magnetic_atom": 0}, {"order": "no moments", "energy_meV_per_magnetic_atom": 17.0}]}, "structure": {"cell": {"a": 3.55, "b": 11.287, "c": 8.64}, "sites": [["Sc", "4c", 0, 0.0607, 0.25], ["Sc", "8f", 0, 0.3734, 0.0549], ["C", "4a", 0, 0, 0], ["As", "4c", 0, 0.7464, 0.25]], "relaxed_in": "r²SCAN", "starting_structure": "a calculated one from the Open Quantum Materials Database"}, "ground_state": {"method": "r²SCAN", "program": "dft", "energy_above_hull_meV_per_atom": 0}, "notes_on_the_results": {"notes": ["By their coarse meshes of k-points, the list's energies can be several meV off.", "Spins are opposed in all of the Sc2–Sc2 pairs at 3.01 Å and in none of the Sc1–Sc2 pairs at 3.23 Å. Only some starts reach its moments, and DFT often gives such a metal moments that the real one lacks, so this one's may not be real.", "This is the lowest state found from seven collinear starts. The list's distances and energies, per Sc, are from rougher runs with fewer k-points, on the structure relaxed from parallel spins. With the two compared states relaxed and with the full k-points, this state lies 9.3 meV per Sc below parallel spins. Most of the moment lies outside the spheres of the atoms that count as magnetic, so these energies aren't couplings between those atoms' spins."]}}